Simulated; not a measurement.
{"formula": "C10H12IN3O6S", "space_group": "P2_1/m", "property": "band gap", "method": {"name": "HSE06, without phonons or spin–orbit coupling, but for the values that name the coupling", "program": "dft", "known_error": ""}, "notes": ["The change that spin–orbit coupling makes to the gap is from HSE06 made self-consistent with it.", "Coordinates of k are in the reciprocal axes of the conventional cell."], "values": {"band_gap_eV": 3.04, "gap_type": "direct", "valence_top_at": "zone-boundary point k = (0.5, 0, 0)", "conduction_bottom_at": "zone-boundary point k = (0.5, 0, 0)", "least_direct_gap_eV": 3.04, "band_gap_with_spin_orbit_eV": 3.02, "least_direct_gap_with_spin_orbit_eV": 3.02}, "structure": {"cell": {"a": 9.737, "b": 7.145, "c": 9.957, "beta": 108.21}, "sites": [["C", "2e", 0.0106, 0.25, 0.1163], ["C", "2e", 0.3061, 0.25, 0.871], ["C", "2e", 0.3132, 0.25, 0.7356], ["C", "2e", 0.4323, 0.25, 0.9886], ["C", "2e", 0.4496, 0.25, 0.7125], ["C", "2e", 0.4693, 0.25, 0.5781], ["C", "2e", 0.5693, 0.25, 0.9738], ["C", "2e", 0.575, 0.25, 0.8322], ["C", "2e", 0.6058, 0.25, 0.5653], ["C", "2e", 0.7253, 0.25, 0.6868], ["H", "2e", 0.2013, 0.25, 0.8877], ["H", "2e", 0.3743, 0.25, 0.4854], ["H", "2e", 0.6243, 0.25, 0.4637], ["H", "2e", 0.7077, 0.25, 0.1763], ["H", "2e", 0.802, 0.25, 0.9003], ["H", "2e", 0.8354, 0.25, 0.6834], ["H", "4f", 0.0109, 0.5317, 0.13], ["H", "4f", 0.0461, 0.0834, 0.2931], ["H", "4f", 0.1778, 0.6389, 0.6012], ["O", "2e", 0.0346, 0.25, 0.6531], ["O", "2e", 0.6969, 0.25, 0.0718], ["O", "2e", 0.7896, 0.25, 0.3402], ["O", "2e", 0.9808, 0.25, 0.9823], ["O", "4f", 0.1573, 0.0811, 0.5091], ["N", "2e", 0.7073, 0.25, 0.8133], ["N", "4f", 0.0271, 0.0885, 0.1873], ["S", "2e", 0.1505, 0.25, 0.5907], ["I", "2e", 0.4032, 0.25, 0.1872]], "relaxed_in": "r²SCAN+rVV10", "starting_structure": "a measured one from the Crystallography Open Database"}, "ground_state": {"method": "r²SCAN+rVV10", "program": "dft", "energy_above_hull_meV_per_atom": 180, "band_gap_eV": 2.33, "band_gap_with_spin_orbit_eV": 2.31, "magnetic_order": "none"}, "run_times": {"this_property": ["HSE06 single point with band energies (66 atoms, 18 k-points, bands at 6 k-points): 51 s on 32 vCPUs (Intel Xeon).", "HSE06 single point with band energies (66 atoms, 8 k-points, bands at 1 k-point): 56 s on 16 vCPUs (Intel Xeon).", "HSE06+SOC single point with band energies (66 atoms, 8 k-points, bands at 1 k-point): 2.0 min on 32 vCPUs (Intel Xeon).", "Together these used 1.8 vCPU-hours."]}}